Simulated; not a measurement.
{"formula": "Y2GaSe", "space_group": "R-3m", "property": "Bader charges", "method": {"name": "r²SCAN, with Bader's analysis of the density", "program": "our DFT code", "known_error": "In our tests on over 100 crystals, our DFT code's and VASP's mean charges of an element differed by 0.01 e in the median, and by about 0.3 e at most, in perchlorates, where our DFT code's match a calculation with all the electrons."}, "notes": ["A Bader charge is not an oxidation state: in a salt it's usually smaller, and in an alloy it also counts how the atoms share the space.", "Our own script averages the atoms' charges, and gives any maximum of the density on a bond between two like atoms of a non-metal or metalloid to those atoms.", "Electrons between the atoms, as in an electride, count as an atom's unless the density has a maximum there."], "caution": "The crystal's structure or ground state is in some doubt; see the notes after the results.", "values": {"mean_charges_e": {"Y": 1.67, "Ga": -1.82, "Se": -1.51}, "mean_basin_volumes_Å3": {"Y": 16.8, "Ga": 34.3, "Se": 31.4}}, "structure": {"cell": {"a": 3.969, "c": 21.841}, "sites": [["Y", "6c", 0, 0, 0.2493], ["Ga", "3a", 0, 0, 0], ["Se", "3b", 0, 0, 0.5]], "relaxed_in": "r²SCAN", "starting_structure": "a calculated one from the Alexandria database"}, "ground_state": {"method": "r²SCAN", "program": "our DFT code", "energy_above_hull_meV_per_atom": 71, "magnetic_order": "none"}, "notes_on_the_results": {"notes": ["The remaining notes are on the crystal's structure and ground state.", "The crystal lies 71 meV per atom above another structure of this formula, one from Alexandria in space group Cmcm."]}, "run_times": {"this_property": ["Our DFT code, r²SCAN single point with Bader charges (4 atoms, 2,646 k-points): 38 s on 4 vCPUs (Intel Xeon)."]}}